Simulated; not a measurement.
{"formula": "Sc2Ni9Al", "space_group": "P4/mmm", "property": "relaxed structure and formation energy", "method": {"name": "r²SCAN", "program": "dft", "known_error": "On magnetic metals in our tests, it missed measured formation enthalpies by 0.08 eV per atom and volumes by 2% on average. Its competing phases and elements may have used any of our builds. Put on one zero, their energies agreed within 0.13 meV per atom in nine of ten, but about one magnetic run in fifty ended in another state."}, "notes": ["A learned potential took the relaxation's first steps, and DFT finished it. No distortion of lower symmetry was looked for, except any that an order of spins or orbitals brings, so the crystal may be unstable against one.", "The hull is built from a list of measured and predicted phases of these elements, in the same method. Most of those were relaxed by a learned potential and then loosely by DFT, which in a few left the potential's cell as it was.", "In our tests the cohesive energies of 22 transition metals missed by 0.4 eV per atom on average, and a compound carries its elements' errors in proportion.", "The states at the Fermi level are averaged over about 0.1 eV.", "A label such as Ni1 counts that element's sites, in the structure's order.", "The formation energy is relative to hcp Sc (ferromagnetic in r²SCAN, unlike the real metal; the moments lower that metal by about 40 meV per Sc atom), ferromagnetic fcc Ni and fcc Al.", "Our list of phases has no other structure of this formula, so none was compared."], "caution": "Some of these results are doubtful; see the notes after them.", "values": {"formation_energy_eV_per_atom": -0.384, "energy_above_hull_meV_per_atom": 25, "cohesive_energy_eV_per_atom": 4.84, "band_gap_eV": 0.0, "states_at_fermi_level_per_eV_per_atom": 0.67, "unenhanced_sommerfeld_coefficient_mJ_per_K2_per_mol_of_atoms": 1.57, "density_g_per_cm3": 7.5, "volume_Å3_per_atom": 11.91, "magnetic_order": "ferromagnetic", "kind_of_order_is_decided_in_this_method": true, "net_moment_μB_per_formula_unit": 2.05, "dimensions_of_bonding": 3, "is_polar": false, "nearest_neighbours_Å": {"Ni–Al": 2.47, "Ni–Ni": 2.47, "Sc–Ni": 2.57}, "neighbours": {"Sc": "12 Ni (4 at 2.57, 4 at 2.60 and 4 at 2.61 Å) [cuboctahedron]", "Ni1": "8 Ni at 2.47 Å and 4 Al at 2.57 Å [cuboctahedron]", "Ni2": "8 Ni (4 at 2.57 and 4 at 2.60 Å) and 4 Sc at 2.60 Å [cuboctahedron]", "Ni3": "4 Sc at 2.57 Å and 8 Ni at 2.60 Å [cuboctahedron]", "Ni4": "8 Ni (2 at 2.47, 4 at 2.57 and 2 at 2.60 Å), 2 Al at 2.47 Å and 2 Sc at 2.61 Å [cuboctahedron]", "Al": "12 Ni (8 at 2.47 and 4 at 2.57 Å) [cuboctahedron]"}, "shortest_distances_of_other_pairs_Å": {"Sc–Al": 3.54, "Sc–Sc": 3.64, "Al–Al": 3.64}, "lowest_mixture_of_other_formulas": [{"formula": "ScNi3", "space_group": "R-3m", "share_of_atoms": 0.667, "formation_energy_eV_per_atom": -0.401, "structure_is_by_analogy": true}, {"formula": "Ni3Al", "space_group": "Pm-3m", "share_of_atoms": 0.333, "formation_energy_eV_per_atom": -0.424, "structure_is_from": "the Materials Project"}], "energy_above_that_mixture_meV_per_atom": 25}, "structure": {"cell": {"a": 3.64, "c": 10.784}, "sites": [["Sc", "2g", 0, 0, 0.3283], ["Ni", "1c", 0.5, 0.5, 0], ["Ni", "2e", 0, 0.5, 0.5], ["Ni", "2h", 0.5, 0.5, 0.3274], ["Ni", "4i", 0, 0.5, 0.1546], ["Al", "1a", 0, 0, 0]], "relaxed_in": "r²SCAN", "before_relaxation": {"source": "a calculated one from the Alexandria database", "space_group": "P4/mmm", "cell": {"a": 3.681, "c": 10.885}, "sites": [["Sc", "2g", 0, 0, 0.3285], ["Ni", "1c", 0.5, 0.5, 0], ["Ni", "2e", 0, 0.5, 0.5], ["Ni", "2h", 0.5, 0.5, 0.3282], ["Ni", "4i", 0, 0.5, 0.1545], ["Al", "1a", 0, 0, 0]]}}, "notes_on_the_results": {"notes": ["The relaxed crystal is itself among the listed phases, one from Alexandria.", "DFT often gives a metal weak moments that the real one lacks, so this one's may not be real."]}, "run_times": {"relaxation_and_ground_state": ["The learned potential PET-OMat, first guess at the structure, which DFT may not use (12 atoms): 16 s on 4 vCPUs (AMD EPYC).", "r²SCAN single point, 11 runs (12 atoms): from 10 s (324 k-points, light settings) to 37 s (324 k-points, spin-polarised, light settings) on 4 vCPUs (AMD EPYC), summing to 3.9 min.", "r²SCAN single point, 3 runs (12 atoms, spin-polarised): from 13 s (588 k-points) to 22 s (324 k-points, light settings) on 16 vCPUs (AMD EPYC), summing to 50 s.", "r²SCAN relaxation, 2 runs (12 atoms): 13 s (588 k-points, 6 steps) and 15 s (256 k-points, spin-polarised, 5 steps) on 16 vCPUs (AMD EPYC).", "r²SCAN single point with band energies (12 atoms, 588 k-points, bands at 156 k-points, spin-polarised): 26 s on 16 vCPUs (AMD EPYC).", "Together these used 44 vCPU-minutes."]}}